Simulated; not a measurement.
{"formula": "TaFe5", "space_group": "Cmmm", "property": "magnetocrystalline anisotropy and orbital moments", "method": {"name": "r²SCAN with spin–orbit coupling, in the projected form, by second variation, summed by tetrahedra", "program": "dft", "known_error": "On 20 ferromagnetic metals in our tests, given their measured structures and orders, it had the measured easy direction for 16 and the anisotropy constant within a factor of two for 10, but another order can reverse its sign. r²SCAN has no unique form for spins that can tilt. On 60 random magnets with small cells, in the DFT code but with smearing, older PAW data and coarser k-meshes, the spin–orbit part in its multicollinear form, which we trust less, differed from the projected form's by a median of 21%, and had the other sign for 6. In the projected form, second variation came within 10% of self-consistent runs for 56 of the 58 of those that had both."}, "notes": ["The anisotropy field is 2K/M, the magnetic hardness is √(K/μ₀M²), and the bound on the energy product is for a coercivity as large as that field.", "With so heavy an element, second variation can be a third off a self-consistent result.", "The anisotropy is for 0 K, and includes the dipolar energy. We haven't tested the orbital moments against measurements.", "An element's sites are numbered as they come in the structure.", "The remaining notes are on the crystal's structure and ground state.", "r²SCAN puts the magnetic metals Cr, Fe and Co too low in energy beside many of their compounds, so one that has been made can seem unstable, most of all where that element is among its competing phases.", "r²SCAN can give a metal moments that are too large, or that the real one lacks, and can choose the wrong order."], "values": {"anisotropy_constant_MJ_per_m3": 1.12, "anisotropy_energy_meV_per_magnetic_atom": 0.1, "easy_axis": "b", "hard_axis": "c", "direction_is_clear_of_the_k_point_error": true, "anisotropy_field_T": 1.7, "magnetic_hardness_parameter": 0.71, "bound_on_the_energy_product_kJ_per_m3": 552, "spin_magnetisation_T": 1.67, "orbital_moments_μB": {"spins along b": {"Ta": -0.026, "Fe1": 0.066, "Fe2": 0.05, "Fe3": 0.055}, "spins along a": {"Ta": -0.031, "Fe1": 0.059, "Fe2": 0.056, "Fe3": 0.057}}}, "structure": {"cell": {"a": 3.034, "b": 12.249, "c": 4.05}, "sites": [["Ta", "2a", 0, 0, 0], ["Fe", "2c", 0.5, 0, 0.5], ["Fe", "4i", 0, 0.3277, 0], ["Fe", "4j", 0, 0.1681, 0.5]], "relaxed_in": "r²SCAN", "starting_structure": "a calculated one from the Alexandria database"}, "ground_state": {"method": "r²SCAN", "program": "dft", "energy_above_hull_meV_per_atom": 49, "magnetic_order": "ferrimagnetic"}, "notes_on_the_results": {"notes": ["Spin–orbit coupling is added to the collinear state by second variation. In r²SCAN the spin moments within atomic spheres are Ta −0.57, Fe1 1.94, Fe2 2.50, Fe3 2.75 μB. The magnetic atoms are taken to be those of Fe1, Fe2 and Fe3.", "The easiest direction is b. Spins along a cost 0.105 meV per magnetic atom more, and along c, the hardest, 0.217. The barrier between the first two is K = 1.12 MJ/m³, to within about 0.07 from the k-points and how they are summed.", "In meV per magnetic atom, the energy along a less that along b is made of +0.118 from spin–orbit coupling in second variation with smearing, +0.011 from removing the smearing and −0.024 from the dipolar fields between the atoms (without a sample's shape). Half the change in each element's spin–orbit energy is Ta +0.148, Fe +0.035. That splits what two elements cause together equally between them, and would add up to the first part if second order were exact. Here the shares add up to +0.183, which is far from it, so they are at best a rough guide to which element causes the anisotropy.", "Orbital moments are means over a site's atoms, projected on orthogonalised (Löwdin) atomic orbitals, in second variation, and positive where parallel to the atom's spin.", "The dipolar part is summed over the spin density of the run without spin–orbit coupling. It leaves out each atom's field on itself, taking an atom to be all the points that lie nearest to it.", "In its projected form, r²SCAN sees the spin density only along the direction that is being tested, so a tilt of the spins away from that direction has no exchange field.", "The finest k-mesh has 18,225 points. The directions' energies are summed on it by tetrahedra, which have no smearing but converge more slowly with the k-mesh. The density, the spin and orbital moments and the elements' shares have a Gaussian smearing of 0.1 eV. The PAW data and the cutoff, of 561 eV, are the defaults of the DFT code.", "The remaining notes are on the crystal's structure and ground state.", "The crystal lies 49 meV per atom above another structure of this formula, one from Alexandria in space group F-43m."]}, "run_times": {"this_property": ["r²SCAN single point (6 atoms, 675 k-points, spin-polarised): 45 s on 4 vCPUs (Intel Xeon).", "NumPy and SciPy, dipolar sum over the spin density: 5 s on 4 vCPUs (Intel Xeon).", "r²SCAN single point with force-theorem magnetic anisotropy, continued from the converged state, 2 runs (6 atoms, 675 k-points, spin-polarised): 7.6 min (5,400-point k-mesh for the non-self-consistent bands) and 20 min (18,225-point k-mesh for the non-self-consistent bands) on 4 vCPUs (Intel Xeon).", "Together these used 1.9 vCPU-hours."]}}